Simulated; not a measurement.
{"formula": "RuRh5Pt2", "space_group": "I4/mmm", "property": "electric field gradients and quadrupole couplings", "method": {"name": "r²SCAN", "program": "dft", "known_error": "These runs use's own PAW data, which differ from the ground state's."}, "notes": ["The gradients are for atoms at rest. Vzz is the tensor's principal value of largest size. A coupling is the size of eQVzz/h, for the isotope's tabulated quadrupole moment Q (Stone, IAEA, INDC(NDS)-0833, 2021). A site's number counts its element's sites in the structure's order.", "Spin–orbit coupling is left out, which can move the gradients at and beside Pt. In our tests it moved some heavy elements' by next to nothing, and Bi's in Bi₂Se₃ by over half.", "We haven't compared a gradient at Pt with measurement, so the known error doesn't cover it."], "caution": "Some of these results are doubtful; see the notes after them.", "values": {"sites": {"Ru": {"Vzz_1e21_V_per_m2": -1.25, "asymmetry": 0.0, "isotope": "101Ru", "quadrupole_coupling_size_MHz": 13.9, "highest_NQR_line_MHz": 4.18}, "Rh1": {"Vzz_1e21_V_per_m2": -1.08, "asymmetry": 0.0}, "Rh2": {"Vzz_1e21_V_per_m2": -0.22, "asymmetry": 0.09}, "Pt": {"Vzz_1e21_V_per_m2": 3.65, "asymmetry": 0.0, "Vzz_axis": "along c"}}}, "structure": {"cell": {"a": 3.823, "c": 15.414}, "sites": [["Ru", "2a", 0, 0, 0], ["Rh", "2b", 0, 0, 0.5], ["Rh", "8g", 0, 0.5, 0.1196], ["Pt", "4e", 0, 0, 0.2516]], "relaxed_in": "r²SCAN", "starting_structure": "a calculated one from the Alexandria database"}, "ground_state": {"method": "r²SCAN", "program": "dft", "energy_above_hull_meV_per_atom": 8, "magnetic_order": "none"}, "notes_on_the_results": {"notes": ["By Löwdin's projections in the DFT code, Pt's d orbitals hold 8.89 electrons, and dxy + dx²−y² − (dxz + dyz)/2 − dz² is −0.03, with z along the axis of Vzz. These counts move charge from anions to cations, so they compare only between sites with like neighbours, and to about 0.03 electron. A positive imbalance makes Vzz more positive, but uneven p orbitals, which aren't counted, often outweigh it.", "The gradient at Pt is what is left of large parts that cancel.", "At Ru, Rh1 and Rh2, a coarser mesh of k-points may change the gradient by up to a quarter, or by 0.04 × 10²¹ V/m² where it is small."]}, "run_times": {"this_property": ["r²SCAN single point with electric field gradients (8 atoms, 3,888 k-points): 68 s on 4 vCPUs (Intel Xeon).", "r²SCAN single point with electric field gradients on a coarser k-mesh as a check (8 atoms, 1,728 k-points): 33 s on 4 vCPUs (Intel Xeon).", "r²SCAN single point (8 atoms, 800 k-points): 21 s on 4 vCPUs (AMD EPYC).", "Together these used 8.1 vCPU-minutes."]}}